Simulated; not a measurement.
{"formula": "Y3Ni2Ge3", "space_group": "Cmcm", "property": "plasma frequency and Fermi velocity", "method": {"name": "r²SCAN", "program": "The DFT code and BoltzTraP2 26.3.1", "known_error": "In our tests on 28 metals, its plasma frequencies missed the measured ones by 13% in the median and were mostly too high, most of all in the magnets Fe and FeSn, at 1.7 and 2.6 times the measured."}, "notes": ["BoltzTraP2 interpolated the bands from 836 irreducible k-points. The sums over the Fermi surface are at 300 K, without spin–orbit coupling. The plasma frequency is Drude's, unscreened. All electrons are taken to have one mean free path λ, which isn't calculated. Correlations that make electrons heavier are left out."], "values": {"plasma_frequency_eV": 2.68, "rms_fermi_velocity_1e5_m_per_s": 4.16, "resistivity_times_mean_free_path_1e-16_ohm_m2": 30.1, "lowest_plasma_frequency_eV": 2.11, "highest_plasma_frequency_eV": 3.24, "resistivity_times_mean_free_path_along_best_axis_1e-16_ohm_m2": 21.9, "resistivity_times_mean_free_path_along_worst_axis_1e-16_ohm_m2": 44.4}, "structure": {"cell": {"a": 4.186, "b": 10.305, "c": 14.079}, "sites": [["Y", "4c", 0, 0.132, 0.25], ["Y", "8f", 0, 0.4101, 0.1082], ["Ni", "8f", 0, 0.2997, 0.5995], ["Ge", "4c", 0, 0.8328, 0.25], ["Ge", "8f", 0, 0.1238, 0.0385]], "relaxed_in": "r²SCAN", "starting_structure": "a calculated one from the Materials Cloud three-dimensional crystals database, as copied in the data set Massive Atomic Diversity"}, "ground_state": {"method": "r²SCAN", "program": "dft", "energy_above_hull_meV_per_atom": 0, "magnetic_order": "none"}, "notes_on_the_results": {"notes": ["The plasma frequency is 3.24 eV along a, 2.56 along b and 2.11 along c, with a root mean square of 2.68. On their own k-mesh, these sums have 0.30 states per eV and atom at the Fermi level.", "The resistivity times λ is 21.9 × 10⁻¹⁶ Ω m² along a, 31.7 along b and 44.4 along c, with a harmonic mean of 30.1."]}, "run_times": {"this_property": ["r²SCAN single point with band energies, 7 runs (16 atoms, 160 k-points): from 16 s (bands at 60 k-points) to 72 s (bands at 836 k-points) on 16 vCPUs (AMD EPYC), summing to 4.3 min.", "BoltzTraP2, band interpolation and Boltzmann transport, 4 runs (16 atoms, 10 bands): from 3 s (60 irreducible k-points) to 6 s (836 irreducible k-points) on 4 vCPUs (Intel Xeon), summing to 15 s.", "Together these used 69 vCPU-minutes."]}}